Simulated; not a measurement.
{"formula": "Ba2AgCuS2F2", "space_group": "P-4m2", "property": "Bader charges", "method": {"name": "r²SCAN, with Bader's analysis of the density", "program": "our DFT code", "known_error": "In our tests on over 100 crystals, our DFT code's and VASP's mean charges of an element differed by 0.01 e in the median, and by about 0.3 e at most, in perchlorates, where our DFT code's match a calculation with all the electrons."}, "notes": ["A Bader charge is not an oxidation state: in a salt it's usually smaller, and in an alloy it also counts how the atoms share the space.", "Our own script averages the atoms' charges, and gives any maximum of the density on a bond between two like atoms of a non-metal or metalloid to those atoms.", "The remaining notes are on the crystal's structure and ground state.", "r²SCAN puts Cu's and Ag's filled d levels too high, so such a compound's gap is typically 0.6 to 1.1 eV too narrow, and can close."], "structure": {"cell": {"a": 4.184, "c": 9.2}, "sites": [["Ag", "1a", 0, 0, 0], ["Ba", "2g", 0, 0.5, 0.3279], ["Cu", "1b", 0.5, 0.5, 0], ["S", "2g", 0, 0.5, 0.8383], ["F", "1c", 0.5, 0.5, 0.5], ["F", "1d", 0, 0, 0.5]], "relaxed_in": "r²SCAN", "starting_structure": "a calculated one from the Open Quantum Materials Database"}, "values": {"mean_charges_e": {"Ag": 0.28, "Ba": 1.59, "Cu": 0.43, "S": -1.1, "F": -0.85}, "mean_basin_volumes_Å3": {"Ag": 18.3, "Ba": 23.9, "Cu": 14.2, "S": 25.8, "F": 14.6}}, "ground_state": {"method": "r²SCAN", "program": "our DFT code", "energy_above_hull_meV_per_atom": 32, "magnetic_order": "none"}, "run_times": {"this_property": ["Our DFT code, r²SCAN single point with Bader charges (8 atoms, 256 k-points): 18 s on 4 vCPUs (AMD EPYC)."]}}